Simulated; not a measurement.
{"formula": "Sc6SbSe3", "space_group": "P2_1/m", "property": "electric field gradients and quadrupole couplings", "method": {"name": "r²SCAN", "program": "dft", "known_error": "In our tests on 74 crystals, 83 quadrupole couplings of various elements lay typically 10% from the measured ones, and within 25% four times in five, though small ones can be far off."}, "notes": ["The gradients are for atoms at rest. Vzz is the tensor's principal value of largest size. A coupling is the size of eQVzz/h, for the isotope's tabulated quadrupole moment Q (Stone, IAEA, INDC(NDS)-0833, 2021). A site's number counts its element's sites in the structure's order.", "Spin–orbit coupling is left out, which can move the gradients at and beside Sb. In our tests it moved some heavy elements' by next to nothing, and Bi's in Bi₂Se₃ by over half."], "caution": "Some of these results are doubtful; see the notes after them.", "values": {"sites": {"Sc1": {"Vzz_1e21_V_per_m2": 2.22, "asymmetry": 0.88, "isotope": "45Sc", "quadrupole_coupling_size_MHz": 11.8, "highest_NQR_line_MHz": 2.32}, "Sc2": {"Vzz_1e21_V_per_m2": 1.75, "asymmetry": 0.9, "isotope": "45Sc", "quadrupole_coupling_size_MHz": 9.29, "highest_NQR_line_MHz": 1.82}, "Sc3": {"Vzz_1e21_V_per_m2": 0.52, "asymmetry": 0.19, "isotope": "45Sc", "quadrupole_coupling_size_MHz": 2.75, "highest_NQR_line_MHz": 0.588}, "Sc4": {"Vzz_1e21_V_per_m2": -1.06, "asymmetry": 0.08, "isotope": "45Sc", "quadrupole_coupling_size_MHz": 5.65, "highest_NQR_line_MHz": 1.21}, "Sc5": {"Vzz_1e21_V_per_m2": 2.65, "asymmetry": 0.59, "isotope": "45Sc", "quadrupole_coupling_size_MHz": 14.1, "highest_NQR_line_MHz": 2.91}, "Sc6": {"Vzz_1e21_V_per_m2": -1.72, "asymmetry": 0.06, "isotope": "45Sc", "quadrupole_coupling_size_MHz": 9.16, "highest_NQR_line_MHz": 1.96}, "Sb": {"Vzz_1e21_V_per_m2": -10.4, "asymmetry": 0.27, "Vzz_axis": "along b", "isotope": "121Sb", "quadrupole_coupling_size_MHz": 137, "highest_NQR_line_MHz": 40.4}, "Se1": {"Vzz_1e21_V_per_m2": 2.49, "asymmetry": 0.19}, "Se2": {"Vzz_1e21_V_per_m2": 1.54, "asymmetry": 0.69}, "Se3": {"Vzz_1e21_V_per_m2": 1.96, "asymmetry": 0.68}}}, "structure": {"cell": {"a": 11.295, "b": 3.846, "c": 11.436, "beta": 115.77}, "sites": [["Sc", "2e", 0.0518, 0.25, 0.4128], ["Sc", "2e", 0.138, 0.25, 0.9875], ["Sc", "2e", 0.4022, 0.25, 0.5351], ["Sc", "2e", 0.5685, 0.25, 0.9113], ["Sc", "2e", 0.7057, 0.25, 0.2728], ["Sc", "2e", 0.7813, 0.25, 0.753], ["Sb", "2e", 0.4231, 0.25, 0.2772], ["Se", "2e", 0.029, 0.25, 0.1622], ["Se", "2e", 0.3274, 0.25, 0.9054], ["Se", "2e", 0.7754, 0.25, 0.524]], "relaxed_in": "r²SCAN", "starting_structure": "a calculated one from the Alexandria database"}, "ground_state": {"method": "r²SCAN", "program": "dft", "energy_above_hull_meV_per_atom": 94, "magnetic_order": "none"}, "notes_on_the_results": {"notes": ["By Löwdin's projections, Sb's p orbital along the axis of Vzz holds 1.36 electrons, and the two across it 1.34 each on average. These counts move charge from anions to cations, so they compare only between sites with like neighbours, and to about 0.03 electron. In our tests an imbalance of under 0.2 electron followed the gradient poorly.", "At Sc1, Sc2, Sc3, Sc4, Sc5, Sc6, Se1, Se2 and Se3, a coarser mesh of k-points may change the gradient by up to a quarter, or by 0.04 × 10²¹ V/m² where it is small.", "Where the asymmetry is near 1, Vzz's sign and axis say little."]}, "run_times": {"this_property": ["r²SCAN single point with electric field gradients, 2 runs (20 atoms): 33 s (210 k-points) and 54 s (432 k-points) on 16 vCPUs (AMD EPYC).", "r²SCAN single point (20 atoms, 210 k-points): 43 s on 16 vCPUs (AMD EPYC).", "Together these used 35 vCPU-minutes."]}}